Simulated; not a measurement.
{"formula": "V2IBr3", "space_group": "C2/m", "property": "band gap", "method": {"name": "HSE06, without phonons or spin–orbit coupling, but for the values that name the coupling", "program": "dft", "known_error": "In our tests on 44 magnetic insulators of 3d metals, HSE06 missed the measured gap, mostly an edge of absorption, by 0.7 eV on average, and was usually too wide."}, "notes": ["HSE06's band edges were sought on its k-mesh, at points where the ground state's bands lie at or near their edges, and where its own levels pointed to a narrower gap. So a place that symmetry doesn't fix is usually taken from those bands, and is only rough.", "Excitations within a partly filled d shell can absorb light far below this gap.", "That is with the moments along c, and is only an estimate, since a magnet's band edges may be other states in the two methods.", "Coordinates of k are in the reciprocal axes of the conventional cell.", "The remaining notes are on the crystal's structure and ground state.", "r²SCAN+U+rVV10 can choose the wrong magnetic order, or give one to a crystal that really has none."], "structure": {"cell": {"a": 16.692, "b": 3.892, "c": 13.172, "beta": 128.52}, "sites": [["V", "4i", 0.248, 0, 0.1227], ["V", "4i", 0.2507, 0, 0.6225], ["I", "4i", 0.1173, 0, 0.1906], ["Br", "4i", 0.1398, 0, 0.7053], ["Br", "4i", 0.3644, 0, 0.544], ["Br", "4i", 0.3632, 0, 0.0497]], "relaxed_in": "r²SCAN+U+rVV10 (U = 1 eV on V)", "starting_structure": "a guess, made by putting other elements into another crystal's structure, and relaxing or resizing it with learned potentials"}, "values": {"band_gap_eV": 3.85, "gap_type": "indirect", "valence_top_at": "Γ", "conduction_bottom_at": "near k = (1, 0.21, −0.5)", "least_direct_gap_eV": 3.97, "least_direct_gap_at": "near k = (0.67, 0, −0.08)", "band_gap_with_spin_orbit_eV": 3.84, "sizes_of_the_largest_moments_within_atomic_spheres_μB": {"V": 2.58}}, "ground_state": {"method": "r²SCAN+U+rVV10", "program": "dft", "energy_above_hull_meV_per_atom": 14, "band_gap_eV": 2.87, "band_gap_with_spin_orbit_eV": 2.87, "magnetic_order": "antiferromagnetic"}, "notes_on_the_results": {"notes": ["The gap with spin–orbit coupling is HSE06's, less the 0.01 eV that the coupling takes from the gap in r²SCAN+U+rVV10 on this structure."]}, "run_times": {"this_property": ["HSE06 single point with band energies (12 atoms, 24 k-points, bands at 8 k-points, spin-polarised): 1.7 min on 16 vCPUs (Intel Xeon)."]}}